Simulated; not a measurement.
{"formula": "Ba2Mg7", "space_group": "R-3m", "property": "relaxed structure and formation energy", "method": {"name": "r²SCAN", "program": "dft", "known_error": "On alloys and other crystals with few anions or none in our tests, it missed measured formation enthalpies by 0.05 eV per atom and volumes by 1.5% on average. Its competing phases and elements may have used any of our builds. Put on one zero, their energies agreed within 0.13 meV per atom in nine of ten, but about one magnetic run in fifty ended in another state."}, "notes": ["A learned potential took the relaxation's first steps, and DFT finished it. No distortion of lower symmetry was looked for, except any that an order of spins or orbitals brings, so the crystal may be unstable against one.", "The hull is built from a list of measured and predicted phases of these elements, in the same method. Most of those were relaxed by a learned potential and then loosely by DFT, which in a few left the potential's cell as it was.", "The states at the Fermi level are averaged over about 0.1 eV.", "A label such as Ba1 counts that element's sites, in the structure's order.", "The formation energy is relative to bcc Ba and hcp Mg.", "Our list of phases has no other structure of this formula, so none was compared."], "values": {"formation_energy_eV_per_atom": -0.069, "energy_above_hull_meV_per_atom": 17, "cohesive_energy_eV_per_atom": 1.85, "band_gap_eV": 0.0, "states_at_fermi_level_per_eV_per_atom": 0.68, "unenhanced_sommerfeld_coefficient_mJ_per_K2_per_mol_of_atoms": 1.61, "density_g_per_cm3": 2.65, "volume_Å3_per_atom": 30.96, "magnetic_order": "none", "dimensions_of_bonding": 3, "is_polar": false, "nearest_neighbours_Å": {"Mg–Mg": 3.11, "Ba–Mg": 3.73}, "neighbours": {"Ba1": "12 Mg (9 at 3.80 and 3 at 3.87 Å) and 4 Ba (3 at 3.98 and 1 at 4.54 Å)", "Ba2": "18 Mg (6 at 3.73, 6 at 4.07 and 6 at 4.11 Å) and 1 Ba at 4.54 Å", "Mg1": "6 Mg at 3.27 Å and 6 Ba at 3.80 Å [icosahedron]", "Mg2 and Mg3": "6 Mg at 3.11 to 3.14 Å and 3 Ba at 3.73 Å", "Mg4": "8 Mg (2 at 3.11, 2 at 3.12 and 4 at 3.23 Å) and 4 Ba at 4.07 Å [icosahedron]", "Mg5": "7 Mg at 3.12 to 3.27 Å and 5 Ba (2 at 3.80, 1 at 3.87 and 2 at 4.11 Å) [icosahedron]"}, "lowest_mixture_of_other_formulas": [{"formula": "Ba6Mg23", "space_group": "Fm-3m", "share_of_atoms": 0.879, "formation_energy_eV_per_atom": -0.084, "structure_is_from": "the Materials Project"}, {"formula": "BaMg2", "space_group": "P6_3/mmc", "share_of_atoms": 0.121, "formation_energy_eV_per_atom": -0.097, "structure_is_from": "the Materials Project"}], "energy_above_that_mixture_meV_per_atom": 17}, "structure": {"cell": {"a": 6.466, "c": 46.175}, "sites": [["Ba", "6c", 0, 0, 0.3483], ["Ba", "6c", 0, 0, 0.4466], ["Mg", "3a", 0, 0, 0], ["Mg", "6c", 0, 0, 0.1126], ["Mg", "6c", 0, 0, 0.2205], ["Mg", "9d", 0.5, 0, 0.5], ["Mg", "18h", 0.1673, 0.8327, 0.7249]], "relaxed_in": "r²SCAN", "before_relaxation": {"source": "a calculated one from the Alexandria database", "space_group": "R-3m", "cell": {"a": 6.464, "c": 46.271}, "sites": [["Ba", "6c", 0, 0, 0.3488], ["Ba", "6c", 0, 0, 0.4474], ["Mg", "3a", 0, 0, 0], ["Mg", "6c", 0, 0, 0.1126], ["Mg", "6c", 0, 0, 0.2205], ["Mg", "9d", 0.5, 0, 0.5], ["Mg", "18h", 0.1666, 0.8334, 0.7248]]}}, "notes_on_the_results": {"notes": ["The relaxed crystal is itself among the listed phases, one from Alexandria.", "No moments survive from a start with parallel spins. The first, coarse run had moments, which died in the relaxation."]}, "run_times": {"relaxation_and_ground_state": ["The learned potential PET-MAD, first guess at the structure, which DFT may not use (18 atoms): 15 s on 4 vCPUs (Intel Xeon).", "r²SCAN single point, 2 runs (18 atoms): 13 s (100 k-points, light settings) and 31 s (25 k-points, spin-polarised) on 4 vCPUs (AMD EPYC).", "r²SCAN single point, 2 runs (18 atoms): 11 s (200 k-points) and 13 s (100 k-points, spin-polarised, light settings) on 16 vCPUs (AMD EPYC).", "r²SCAN relaxation, 2 runs (18 atoms, 100 k-points, spin-polarised, 4 steps): 23 to 24 s each on 16 vCPUs (AMD EPYC).", "r²SCAN single point with band energies (18 atoms, 100 k-points, bands at 59 k-points): 15 s on 16 vCPUs (AMD EPYC).", "Together these used 27 vCPU-minutes."]}}